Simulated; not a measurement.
{"formula": "MgAl2O4", "space_group": "Imma", "property": "Bader charges", "method": {"name": "r²SCAN, with Bader's analysis of the density", "program": "our DFT code", "known_error": "In our tests on over 100 crystals, our DFT code's and VASP's mean charges of an element differed by 0.01 e in the median, and by about 0.3 e at most, in perchlorates, where our DFT code's match a calculation with all the electrons."}, "notes": ["A Bader charge is not an oxidation state: in a salt it's usually smaller, and in an alloy it also counts how the atoms share the space.", "Our own script averages the atoms' charges, and gives any maximum of the density on a bond between two like atoms of a non-metal or metalloid to those atoms.", "The remaining notes are on the crystal's structure and ground state.", "The gap in r²SCAN is typically 20 to 30% too narrow, by our tests."], "values": {"mean_charges_e": {"Mg": 1.75, "Al": 2.57, "O": -1.72}, "mean_basin_volumes_Å3": {"Mg": 4.2, "Al": 3.5, "O": 13.5}}, "structure": {"cell": {"a": 5.65, "b": 5.715, "c": 8.04}, "sites": [["Mg", "4c", 0.25, 0.25, 0.25], ["Al", "4a", 0, 0, 0], ["Al", "4e", 0, 0.25, 0.6345], ["O", "8h", 0, 0.0008, 0.2346], ["O", "8i", 0.2354, 0.25, 0.9966]], "relaxed_in": "r²SCAN", "starting_structure": "a calculated one from the Materials Project"}, "ground_state": {"method": "r²SCAN", "program": "our DFT code", "energy_above_hull_meV_per_atom": 39, "magnetic_order": "none"}, "notes_on_the_results": {"notes": ["The remaining notes are on the crystal's structure and ground state.", "The crystal lies 39 meV per atom above another structure of this formula, a measured one (COD 9005807) in space group Fd-3m."]}, "run_times": {"this_property": ["Our DFT code, r²SCAN single point with Bader charges (14 atoms, 300 k-points): 11 s on 4 vCPUs (AMD EPYC)."]}}